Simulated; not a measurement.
{"formula": "InAl3As4", "space_group": "P-43m", "property": "Pockels effect", "method": {"name": "r²SCAN perturbation theory for χ⁽²⁾, the Raman tensors, the Born charges and the vibrations at Γ, in a clamped cell at 0 K and at low optical frequency", "program": "The DFT code, with our own scripts for combining those by Veithen, Gonze and Ghosez's formula", "known_error": "In our tests on ten bulk crystals with gaps over 1.5 eV in r²SCAN, a main entry was typically 16% from the measured one and 0.6 to 1.3 times it, but three or four times off against films of AlN and GaN, and other entries were rougher."}, "notes": ["r is in Voigt's notation, with x, y and z along a, b and c. Symmetry gives the entries that aren't listed, and all change sign in the inverted crystal.", "Each largest value is over all polarisations of the light and directions of the field. The field's sense, which isn't given, is the one that makes r positive, and its parts' signs follow that.", "A field E changes the refractive index n by −n³rE/2.", "A direction in square brackets is a lattice vector's.", "The remaining notes are on the crystal's structure and ground state.", "The gap in r²SCAN is typically 20 to 30% too narrow, by our tests."], "structure": {"cell": {"a": 5.78}, "sites": [["In", "1a", 0, 0, 0], ["Al", "3c", 0, 0.5, 0.5], ["As", "4e", 0.2606, 0.2606, 0.2606]], "relaxed_in": "r²SCAN", "starting_structure": "an ordered model of a disordered alloy, made by putting other elements into a structure from the Materials Project or the Crystallography Open Database and relaxing it with the learned potential PET-OMat"}, "values": {"largest_r_pm_per_V": 1.67, "largest_n3r_pm_per_V": 44.9, "largest_n3r_over_the_permittivity_along_the_field_pm_per_V": 4.01, "of_the_largest_r": {"light_polarised": "along [111]", "field": "along [111]", "electrons_part_pm_per_V": 2.29, "ions_part_pm_per_V": -0.62, "clamped_permittivity_along_the_field": 11.2, "vibrations_that_give_most": [{"frequency_cm-1": 346, "part_pm_per_V": -0.43, "kinetic_energy": "74% on Al and 26% on As"}, {"frequency_cm-1": 221, "part_pm_per_V": -0.34, "kinetic_energy": "60% on As and 39% on In"}, {"frequency_cm-1": 76, "part_pm_per_V": 0.19, "kinetic_energy": "50% on As, 37% on In and 13% on Al"}]}, "r_pm_per_V": {"r41": -1.44}, "electrons_parts_pm_per_V": {"r41": -1.98}, "ions_parts_pm_per_V": {"r41": 0.54}, "refractive_index": 2.998}, "ground_state": {"method": "r²SCAN", "program": "dft", "energy_above_hull_meV_per_atom": 11, "magnetic_order": "none"}, "notes_on_the_results": {"notes": ["The electrons' response keeps r²SCAN's own gap, which is about 1.9 eV on its k-mesh, though a mesh can miss the band edges. The cell is clamped, as above its acoustic resonances, so the part that a piezoelectric strain adds is left out.", "The product n³r is largest for about the same light and field as r.", "The ratio of n³r to the clamped permittivity along the field is largest for about the same light and field as r."]}, "run_times": {"this_property": ["r²SCAN DFPT Raman tensors and χ⁽²⁾ with their ground state (8 atoms, 4×4×4 k-mesh, 7×7×7 k-mesh for the density and further k-points of its own for the field's response): 2.2 min on 16 vCPUs (AMD EPYC).", "r²SCAN DFPT Γ-point phonons, permittivity and Born charges with their ground state (8 atoms, 5×5×5 k-mesh, 5×5×5 k-mesh for the density and further k-points of its own for the field's response): 29 s on 16 vCPUs (AMD EPYC).", "Together these used 43 vCPU-minutes."]}}